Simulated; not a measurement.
{"formula": "CuAl", "space_group": "C2/m", "property": "surface energy and work function", "of": {"face": "(1 0 0)", "termination": "Al, with Cu at 0.11 Å beneath it as cut"}, "method": {"name": "r²SCAN on a slab", "program": "dft", "known_error": "In our r²SCAN tests, work functions were 0.2 eV too low on average and up to 0.7 (37 faces of 16 crystals), and five elements' mean surface energies within 21% of measurement; compounds' are untested."}, "notes": ["The surface stress is rough: in our test on one face of a metal, it went from 0.8 to 1.9 N/m with the mesh and the thickness.", "The cut breaks 32.9 Cu–Al (2.59 Å), 8.2 Al–Al (2.69 Å) and 8.2 Cu–Cu (2.79 Å) bonds per nm², for the two new faces together.", "The slab is bare and stoichiometric. A learned potential (PET-OMat) chose its cut and starting positions, from which r²SCAN relaxed it. A reconstruction may have been missed, and no other thickness was tried.", "The remaining notes are on the crystal's structure and ground state.", "A crystal with this formula and space group has been made, but this one began from another, predicted structure, and needn't have the same arrangement of atoms."], "structure": {"cell": {"a": 9.453, "b": 2.748, "c": 4.421, "beta": 114.21}, "sites": [["Cu", "4i", 0.1305, 0, 0.3019], ["Al", "4i", 0.382, 0, 0.1982]], "relaxed_in": "r²SCAN", "starting_structure": "a calculated one from the Alexandria database", "slab": {"atoms": 16, "thickness_A": 17.2, "surface_cell": {"a": 2.75, "b": 4.42, "gamma": 90.0}}}, "values": {"surface_energy_J_per_m2": 0.89, "work_function_eV": 4.41, "tensile_surface_stress_averaged_over_directions_N_per_m": 3.6, "outer_atoms_move_out_from_slab_middle_A": {"Al": 0.09}}, "ground_state": {"method": "r²SCAN", "program": "dft", "energy_above_hull_meV_per_atom": 66, "magnetic_order": "none"}, "notes_on_the_results": {"notes": ["Another cut of this face gives 0.83 J/m².", "The remaining notes are on the crystal's structure and ground state.", "The crystal lies 66 meV per atom above another structure of this formula, a measured one (COD 9017528) in space group C2/m too but with its atoms arranged differently."]}, "run_times": {"this_property": ["The learned potential PET-OMat, first guess at the structure, which DFT may not use (4 atoms): 7 s on 4 vCPUs (AMD EPYC).", "The learned potential PET-OMat, screening and relaxations of candidate slabs, 3 runs (at most 112 atoms): from 35 s (1 face) to 1.9 min (12 faces) on 16 vCPUs (AMD EPYC), summing to 3.0 min.", "r²SCAN relaxation in a fixed cell, 5 runs (16 atoms, cell with vacuum): from 12 s (126 k-points, 5 steps) to 23 s (112 k-points, 4 steps) on 16 vCPUs (AMD EPYC), summing to 86 s.", "r²SCAN single point, 8 runs: from 13 s (4 atoms, 3,740 k-points) to 36 s (16 atoms, 220 k-points, cell with vacuum) on 16 vCPUs (AMD EPYC), summing to 2.9 min.", "Together these used 2.0 vCPU-hours.", "These runs were for 5 cuts of its faces together."]}}